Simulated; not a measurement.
{"formula": "SrCa2Al9", "space_group": "R-3m", "property": "Bader charges", "method": {"name": "r²SCAN, with Bader's analysis of the density", "program": "our DFT code", "known_error": "In our tests on over 100 crystals, our DFT code's and VASP's mean charges of an element differed by 0.01 e in the median, and by about 0.3 e at most, in perchlorates, where our DFT code's match a calculation with all the electrons."}, "notes": ["Sites are numbered by element in the order of the structure's list, and are given only where an element's atoms differ by 0.05 e or more.", "A Bader charge is not an oxidation state: in a salt it's usually smaller, and in an alloy it also counts how the atoms share the space.", "Our own script averages the atoms' charges, and gives any maximum of the density on a bond between two like atoms of a non-metal or metalloid to those atoms.", "Electrons between the atoms, as in an electride, count as an atom's unless the density has a maximum there."], "values": {"mean_charges_e": {"Sr": 1.27, "Ca": 1.27, "Al": -0.42}, "charges_of_unlike_sites_e": {"Al1": -0.5, "Al2": -0.46, "Al3": -0.4}, "mean_basin_volumes_Å3": {"Sr": 19.1, "Ca": 14.7, "Al": 22.3}}, "structure": {"cell": {"a": 5.699, "c": 26.63}, "sites": [["Sr", "3a", 0, 0, 0], ["Ca", "6c", 0, 0, 0.1424], ["Al", "3b", 0, 0, 0.5], ["Al", "6c", 0, 0, 0.3355], ["Al", "18h", 0.1634, 0.8366, 0.2506]], "relaxed_in": "r²SCAN", "starting_structure": "a calculated one from the Alexandria database"}, "ground_state": {"method": "r²SCAN", "program": "our DFT code", "energy_above_hull_meV_per_atom": 22, "magnetic_order": "none"}, "run_times": {"this_property": ["Our DFT code, r²SCAN single point with Bader charges (12 atoms, 392 k-points): 24 s on 4 vCPUs (AMD EPYC)."]}}